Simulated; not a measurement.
{"formula": "ZnAlAsSe", "space_group": "R3m", "property": "point defect", "of": {"defect": "F on Se's site"}, "method": {"name": "HSE06 supercell at one k-point, with the atoms held where r²SCAN left them after a search in PBEsol, and corrected for its size", "program": "VASP 6.6.1, with our DFT code for the band gap and the permittivities, and pydefect 0.10.1 for the correction", "known_error": "Twenty donors' levels were 0.13 eV from measured ones on average, but the eight deeper than 0.1 eV were 0.3 off and the worst 1.2."}, "notes": ["Charges from +1 to −1 were calculated, in a supercell of 48 atoms whose images lie 10.6 Å apart. There, at one mean-value k-point, away from Γ, VASP relaxed ten defect structures with PBEsol, and then, with r²SCAN, the best at each charge that the defect held. A relaxation stops, often at its first step in the second functional, once it is predicted to gain under 4 meV more in the first or 8 meV in the second, and that gain is counted. One that runs out of steps may have up to 50 meV left. The size correction (after Kumagai and Oba) uses a static permittivity of 10.0.", "Only the nearest neighbours are listed, so longer bonds may be left out.", "The remaining notes are on the crystal's structure and ground state.", "The gap in r²SCAN is typically 20 to 30% too narrow, by our tests."], "caution": "Some of these results are doubtful; see the notes after them.", "structure": {"cell": {"a": 4.011, "c": 19.629}, "sites": [["Zn", "3a", 0, 0, 0], ["Al", "3a", 0, 0, 0.496], ["As", "3a", 0, 0, 0.1234], ["Se", "3a", 0, 0, 0.6205]], "relaxed_in": "r²SCAN", "starting_structure": "a calculated one, made by putting other elements into a structure from the Materials Project or the Crystallography Open Database and relaxing it with the learned potential PET-OMat"}, "values": {"host_band_gap_eV": 2.42, "stable_charges": [1, -1], "transition_levels": [{"charges": "+1/-1", "above_valence_band_eV": 1.8, "below_conduction_band_eV": 0.62}]}, "ground_state": {"method": "r²SCAN", "program": "our DFT code", "energy_above_hull_meV_per_atom": 1, "magnetic_order": "none"}, "notes_on_the_results": {"notes": ["VASP then ran HSE06 on three of the defect's structures and on the perfect cell, with the atoms held. Those are the states that were stable in r²SCAN or might become so, and the hybrid hasn't tested any other charge. The valence-band top is the perfect cell's highest level, moved by r²SCAN's step from its k-point to the true top, and the gap of 2.4 eV is HSE06's by our DFT code.", "As the Fermi level rises through the gap, the defect's charge goes from +1 to −1. (+1/−1) lies 1.80 eV above the valence-band top and 0.62 eV below the conduction-band bottom. It takes more than one electron at once (negative U), and there the charge 0 lies 0.44 eV higher.", "Counting from the valence-band top, the study from r²SCAN's energies, in the same gap, has (+1/−1) at 1.69 eV.", "At a charge of +1, it has 1 Al at 1.73 Å, where Se had 1 Al at 2.44 Å and 3 Zn at 2.49 Å (of which 3 Zn are now 2.96 to 3.25 Å away), and lies 0.6 Å off the site. At a charge of −1, it has 1 Al at 1.76 Å and 1 Zn at 2.19 Å, where Se had 1 Al at 2.44 Å and 3 Zn at 2.49 Å (of which 2 Zn are now 3.02 Å away), and lies 1.2 Å off the site, and 2 Zn atoms have moved 0.7 to 0.8 Å towards the defect's site.", "HSE06 often makes so wide a gap too narrow, by a few tenths of an eV or, in the widest, by over 2 eV, so levels may lie further from one edge or both than is given, and one just inside the true gap may be missed."]}, "run_times": {"this_property": ["Our DFT code, r²SCAN single point (4 atoms, 108 k-points): 3 s on 4 vCPUs (AMD EPYC 9R45).", "Our DFT code, HSE06 single point (4 atoms, 108 k-points): 9 s on 16 vCPUs (AMD EPYC).", "Our DFT code, r²SCAN single point with band energies (4 atoms, 196 k-points, bands at 4 k-points): 8 s on 4 vCPUs (AMD EPYC).", "Our DFT code, r²SCAN DFPT Γ-point phonons, permittivity and Born charges with their ground state (4 atoms, 196 k-points, further k-points of its own for the field's response): 57 s on 4 vCPUs (Intel Xeon 6975P-C).", "pydefect, finite-size charge corrections, 11 runs: 2 to 3 s each on 4 vCPUs, summing to 27 s.", "Its runs, timed or not, include those on the perfect crystal, and the semilocal search for the defect's structures."]}}